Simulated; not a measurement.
{"conductor": "Rh (fcc)", "grain_boundary": "asymmetric 35.4° boundary (1 -4 1)/(-11 -4 5) (Σ27)", "guest": "C", "series": ["One C atom in each repeat of the asymmetric 35.4° boundary (1 -4 1)/(-11 -4 5) (Σ27) of Rh (fcc)"], "method_of_the_energies": "Plane-wave PAW DFT in our DFT code, at 0 K, without vibrations or spin–orbit coupling. The periodic cell has 224 atoms, and two boundaries about 17 Å apart, which an inversion makes alike. r²SCAN relaxed its atoms (to 0.015 eV/Å, on a coarser mesh, and without the program's test for saddles) and its third vector. The energies are single points on a mesh of 22 k-points in the whole zone, in a single layer along the normal, with a Gaussian smearing of 0.15 eV extrapolated to none, and with the search for lower electronic states on. Those in PBEsol and RPBE are on r²SCAN's structures, scaled evenly to each method's own bulk volume. The plane waves fade out smoothly around 540 eV in r²SCAN, 510 eV in PBEsol and 510 eV in RPBE. The segregation energy is the cost of moving the guest to the boundary from the perfect crystal, so a negative one favours the boundary. In the perfect crystal the guest has the lowest of 3 forms that r²SCAN relaxed, in holes that a learned potential proposed or in an atom's place. That cell is fixed, and has 144 sites and 72 k-points. Any of the host's atoms that are gained or lost count at the bulk's energy. The clean boundary has the same cutoffs and k-points.", "method_of_the_resistance": "Landauer transmission at zero bias between two semi-infinite perfect crystals, from plane-wave PAW DFT in our DFT code, in r²SCAN, PBEsol and LAK (the meta-GGA of Lebeda, Aschebrock and Kümmel), all on one structure. The junction's potential comes from a slab of 313 atoms, with about 15 Å or more of each crystal, k-points that span 38 Å or more, a Gaussian smearing of 0.1 eV and no search for lower electronic states. Each crystal's potential comes from a bulk run of its own. The plane waves fade out smoothly around 540 eV in r²SCAN, 510 eV in PBEsol and 570 eV in LAK. The conductance per area, G, is averaged over the electrons' energies at 300 K, with the atoms at rest, and is summed over 50 inequivalent k-points in r²SCAN, on a fixed mesh of 12×8. With G₁ and G₂ the perfect crystals' ballistic conductances, the specific resistance is 1/G − (1/G₁ + 1/G₂)/2, a formula that takes the arriving electrons' directions to be randomised. 1 fΩ m² is 10⁻¹⁵ Ω m². The junction is one boundary of the periodic cell, cut midway to the next on each side, and not relaxed again. The program's second, refined self-consistent run was left out.", "structure_found_by": "The clean boundary is the lowest that r²SCAN relaxed after a search on learned potentials. The learned potential PET-MAD relaxed one C atom in each of 166 of the boundary's holes, which gave 129 unlike sites that lie within 4 Å of its plane and beside a disturbed atom. This series takes that potential's three lowest, and others spread evenly over its ranks. This one was number 1 from the lowest, and r²SCAN relaxed it, with no annealing. The guests repeat with the cell.", "tests": "For three lone O and C atoms at such boundaries in Ru and Cu, finer meshes at the boundary changed the segregation energy by at most 0.025 eV (2.5%). A finer sum over k-points, with 15 Å of each crystal in place of 11, changed the added resistance by at most 3% of itself. Thicker grains weren't tested with a guest. Without one, grains about 1.7 times as thick changed the resistance by 7% in MoSi2, by 4% in Cu and by under 2% in seven other conductors. On 15 ordered grain boundaries in 11 conductors, 25 Å of each crystal in the slab changed the resistance by at most 0.5%. As a second code, SIESTA with TBtrans repeated 21 of our smaller general boundaries and faults in PBEsol, on the same structures and by the same formula. Of those, 9 had guests, and all were drawn at random. Our DFT code's whole resistance differed from SIESTA's by a median 0.9%, and by at most 19%.", "lab_check": "We found no usable measurement of what a known amount of an impurity adds to a boundary's resistance. On elemental metals' clean boundaries this method missed its lab check, as in earlier studies, since real polycrystals resisted up to several times as much. These energies haven't been compared with measurements.", "geometry": {"chosen": "At random, from the boundaries with unlike planes on the two sides that fit a small periodic cell, are turned by over 15° and lie over 10° from a symmetric one, leaving out those near Σ3 to Σ11. It stands for a general boundary, but isn't a draw from a real film's.", "lower grain": {"plane": "(1 -4 1)", "along_x": "[1 0 -1]"}, "upper grain": {"plane": "(-11 -4 5)", "along_x": "[1 -4 -1]"}, "disorientation_deg": 35.4, "that_smallest_equivalent_rotation's_axis_from_the_boundary's_normal_deg": 18, "sigma": 27, "largest_strain_of_either_grain_in_the_plane_percent": 0.0, "r²SCAN_lattice_constants_A": [3.801, 3.801, 3.801]}, "guests_per_nm2": 1.09, "segregation_energy_eV": {"r²SCAN": -1.2, "PBEsol": -1.14, "RPBE": -0.98}, "resistance": {"r²SCAN": {"specific_resistance_fOhm_m2": 0.47, "conductance_per_fOhm_m2": 1.118, "perfect_crystal's_ballistic_conductance_per_fOhm_m2": {"lower grain": 2.36, "upper grain": 2.35}, "percent_of_channels_reflected": {"lower grain": 52.7, "upper grain": 52.3}, "percent_that_must_reflect_for_want_of_a_channel_at_the_same_wavevector_of_this_cell": {"lower grain": 5.0, "upper grain": 4.0}, "change_in_the_resistance_on_every_other_k_point_percent": 0.5}, "PBEsol": {"specific_resistance_fOhm_m2": 0.48, "conductance_per_fOhm_m2": 1.101, "perfect_crystal's_ballistic_conductance_per_fOhm_m2": {"lower grain": 2.35, "upper grain": 2.33}, "percent_of_channels_reflected": {"lower grain": 53.1, "upper grain": 52.7}, "percent_that_must_reflect_for_want_of_a_channel_at_the_same_wavevector_of_this_cell": {"lower grain": 5.0, "upper grain": 4.0}, "change_in_the_resistance_on_every_other_k_point_percent": 0.1}, "LAK": {"specific_resistance_fOhm_m2": 0.456, "conductance_per_fOhm_m2": 1.14, "perfect_crystal's_ballistic_conductance_per_fOhm_m2": {"lower grain": 2.39, "upper grain": 2.37}, "percent_of_channels_reflected": {"lower grain": 52.3, "upper grain": 51.8}, "percent_that_must_reflect_for_want_of_a_channel_at_the_same_wavevector_of_this_cell": {"lower grain": 6.0, "upper grain": 5.0}, "change_in_the_resistance_on_every_other_k_point_percent": 0.5}}, "its_range_across_methods_as_percent_of_their_mean": 5.1, "resistivity_that_one_such_boundary_across_a_line_every_10_nm_would_add_uOhm_cm": {"r²SCAN": 4.7, "PBEsol": 4.8, "LAK": 4.56}, "the_clean_boundary": {"r²SCAN_energy_J_m2": 1.65, "specific_resistance_fOhm_m2": {"r²SCAN": 0.445, "PBEsol": 0.456, "LAK": 0.432}}, "added_resistance": {"fOhm_m2": {"r²SCAN": 0.025, "PBEsol": 0.024, "LAK": 0.024}, "as_percent_of_the_clean": {"r²SCAN": 5.6, "PBEsol": 5.4, "LAK": 5.6}, "agreement": "Every method has the resistance rise.", "fOhm_m2_on_every_other_k_point": {"r²SCAN": 0.024, "PBEsol": 0.023, "LAK": 0.024}}, "the_boundary": {"about": "In r²SCAN, against the perfect crystal with as many atoms. An atom is disturbed if its dozen or so nearest neighbours lie, as a root mean square, over 0.27 Å from their places on either side. Those counts, the distances and the holes are of the host's atoms alone. A guest's neighbours reach to 1.25 times its shortest bond to another element, allowing for the atoms' sizes.", "guests": [{"height_over_the_boundary's_plane_A": -0.1, "neighbours_A": [["Rh", 1.96], ["Rh", 2.0], ["Rh", 2.0], ["Rh", 2.01], ["Rh", 2.11]], "Voronoi_volume_A3": 9.8, "Bader_charge_e": -0.53}], "the_guest_in_the_bulk": {"sort": "an added atom", "neighbours_A": [["Rh", 2.0], ["Rh", 2.0], ["Rh", 2.0], ["Rh", 2.0], ["Rh", 2.0], ["Rh", 2.0]], "Voronoi_volume_A3": 8.0, "Bader_charge_e": -0.59}, "farthest_that_a_host_atom_moved_A": 0.17, "with_the_guests": {"repeat's_area_A2": 91.9, "excess_volume_A3_per_A2": 0.41, "disturbed_atoms_per_nm2": 40.3, "thickness_of_their_layer_A": 6.5, "change_in_pairs_within_3.24_A_per_nm2": {"Rh–Rh": -25.0}, "shortest_distances_A": {"Rh–Rh": {"here": 2.46, "in_the_bulk": 2.69}}, "roomiest_hole's_distance_to_its_atoms_A": {"here": 2.13, "in_the_bulk": 1.9}}, "clean": {"repeat's_area_A2": 91.9, "excess_volume_A3_per_A2": 0.34, "disturbed_atoms_per_nm2": 39.2, "thickness_of_their_layer_A": 6.5, "change_in_pairs_within_3.24_A_per_nm2": {"Rh–Rh": -22.8}, "shortest_distances_A": {"Rh–Rh": {"here": 2.44, "in_the_bulk": 2.69}}, "roomiest_hole's_distance_to_its_atoms_A": {"here": 2.11, "in_the_bulk": 1.9}}}, "structure": {"repeat_in_the_plane_A": [[8.0623, 0.0, 0.0], [2.6874, 11.4019, 0.0]], "lower_crystal": {"fills_the_heights_below_A": -0.224, "vectors_A": [[-2.6874, 0.0, 0.0], [0.0, -11.4019, 0.0], [1.3437, -4.4341, 0.4479]], "atoms_A": [["Rh", 1.344, 5.701, 0.0]]}, "atoms_between_A": [["Rh", 4.027, 5.692, -0.018], ["Rh", 1.344, 5.701, 0.0], ["Rh", 6.722, 5.709, 0.018], ["Rh", 8.068, 1.27, 0.456], ["Rh", 5.374, 1.27, 0.458], ["Rh", 2.685, 1.287, 0.493], ["Rh", 6.715, 8.228, 0.856], ["Rh", 4.023, 8.221, 0.866], ["Rh", 9.401, 8.229, 0.877], ["Rh", 8.082, 3.797, 1.359], ["Rh", 2.69, 3.815, 1.37], ["Rh", 5.378, 3.809, 1.378], ["Rh", 6.721, 10.759, 1.761], ["Rh", 4.028, 10.764, 1.764], ["Rh", 9.397, 10.773, 1.781], ["Rh", 5.367, 6.332, 2.236], ["Rh", 2.676, 6.33, 2.237], ["Rh", 8.064, 6.327, 2.246], ["Rh", 6.715, 1.912, 2.702], ["Rh", 4.027, 1.896, 2.723], ["Rh", 1.348, 1.918, 2.731], ["Rh", 5.386, 8.849, 3.082], ["Rh", 8.049, 8.845, 3.089], ["Rh", 2.682, 8.855, 3.106], ["Rh", 6.753, 4.414, 3.584], ["Rh", 4.005, 4.425, 3.616], ["Rh", 1.37, 4.445, 3.645], ["Rh", 2.694, -0.004, 3.988], ["Rh", 5.363, -0.002, 3.991], ["Rh", 8.036, -0.008, 4.002], ["Rh", 6.74, 6.964, 4.468], ["Rh", 3.987, 6.961, 4.473], ["Rh", 9.428, 6.975, 4.534], ["Rh", 5.381, 2.548, 4.932], ["Rh", 8.039, 2.54, 4.99], ["Rh", 2.687, 2.579, 5.039], ["Rh", 4.046, 9.492, 5.26], ["Rh", 9.342, 9.482, 5.29], ["Rh", 6.721, 9.505, 5.351], ["Rh", 5.398, 5.076, 5.698], ["Rh", 8.124, 5.101, 5.821], ["Rh", 2.686, 5.163, 6.011], ["Rh", 1.336, 0.642, 6.114], ["Rh", 6.686, 0.631, 6.284], ["Rh", 4.021, 0.612, 6.34], ["Rh", 5.324, 7.659, 6.58], ["Rh", 8.056, 7.62, 6.721], ["Rh", 2.62, 9.94, 7.301], ["Rh", 1.204, 3.037, 7.331], ["Rh", 4.165, 3.146, 7.359], ["C", 5.296, 1.559, 7.565], ["Rh", 5.419, 10.078, 7.567], ["Rh", 8.031, 10.03, 7.661], ["Rh", 2.524, 7.384, 7.745], ["Rh", 6.765, 4.316, 7.752], ["Rh", 4.626, 5.713, 7.989], ["Rh", 7.015, 1.934, 8.511], ["Rh", 1.117, 0.465, 8.554], ["Rh", 2.425, 4.847, 8.767], ["Rh", 8.287, 6.31, 8.875], ["Rh", 6.096, 7.859, 9.039], ["Rh", 4.683, 0.848, 9.327], ["Rh", 3.817, 9.261, 9.382], ["Rh", 9.666, 10.819, 9.503], ["Rh", 2.502, 2.375, 9.662], ["Rh", 8.322, 3.83, 9.813], ["Rh", 6.091, 5.315, 10.027], ["Rh", 3.82, 6.796, 10.146], ["Rh", 9.623, 8.223, 10.183], ["Rh", 7.422, 9.753, 10.339], ["Rh", 5.219, 11.226, 10.569], ["Rh", 8.302, 1.334, 10.788], ["Rh", 6.041, 2.791, 10.862], ["Rh", 3.849, 4.253, 10.998], ["Rh", 1.592, 5.733, 11.146], ["Rh", 7.428, 7.235, 11.28], ["Rh", 5.215, 8.689, 11.49], ["Rh", 2.941, 10.173, 11.661], ["Rh", 6.06, 0.276, 11.778], ["Rh", 3.843, 1.727, 11.888], ["Rh", 1.606, 3.207, 12.066], ["Rh", 7.423, 4.681, 12.211], ["Rh", 5.184, 6.161, 12.366], ["Rh", 2.928, 7.635, 12.506], ["Rh", 8.755, 9.11, 12.618], ["Rh", 6.533, 10.598, 12.796], ["Rh", 1.609, 0.675, 12.964], ["Rh", 7.41, 2.164, 13.129], ["Rh", 5.172, 3.63, 13.244], ["Rh", 2.943, 5.108, 13.395], ["Rh", 8.762, 6.58, 13.543], ["Rh", 6.54, 8.059, 13.703], ["Rh", 4.291, 9.536, 13.85], ["Rh", 10.098, 11.019, 13.997], ["Rh", 5.175, 1.099, 14.157], ["Rh", 2.946, 2.573, 14.297], ["Rh", 8.769, 4.051, 14.449], ["Rh", 6.526, 5.529, 14.595], ["Rh", 4.277, 7.015, 14.74], ["Rh", 2.033, 8.489, 14.885], ["Rh", 7.877, 9.96, 15.049], ["Rh", 2.948, 0.033, 15.186], ["Rh", 0.699, 1.519, 15.333], ["Rh", 6.522, 3.002, 15.506], ["Rh", 4.286, 4.479, 15.641], ["Rh", 2.047, 5.951, 15.779], ["Rh", 7.874, 7.427, 15.944], ["Rh", 5.633, 8.905, 16.086], ["Rh", 3.384, 10.386, 16.228], ["Rh", 6.524, 0.469, 16.397], ["Rh", 4.284, 1.943, 16.54], ["Rh", 2.044, 3.415, 16.681], ["Rh", 7.871, 4.897, 16.838], ["Rh", 5.629, 6.375, 16.984]], "upper_crystal": {"fills_the_heights_above_A": 17.059, "vectors_A": [[8.0623, 0.0, 0.0], [2.6874, 11.4019, 0.0], [-2.2395, 1.478, 0.1493]], "atoms_A": [["Rh", 5.629, 6.375, 16.984]]}}, "run_times": ["relaxations of the guest in the boundary's holes, on the learned potential PET-MAD (224 atoms): 795 s on 32 vCPUs (AMD EPYC).", "r²SCAN relaxation of the boundary with its guest, in our DFT code (224 atoms): 160 s on 32 vCPUs (AMD EPYC).", "r²SCAN single points of the grains' perfect crystals, in our DFT code (1 atoms): 13 s on 16 vCPUs (AMD EPYC 9755).", "r²SCAN relaxation of the clean boundary, in our DFT code (222 atoms): 232 s on 32 vCPUs (Intel Xeon).", "relaxations of the guest in the perfect crystal's holes, on the learned potential PET-MAD (145 atoms): 53 s on 32 vCPUs (Intel Xeon).", "r²SCAN relaxation of the guest in the perfect crystal, in our DFT code, 3 runs (144 to 145 atoms): 11 to 31 s each on one H200.", "r²SCAN single point of the perfect supercell, in our DFT code, 2 runs (144 atoms): 12 to 71 s each on one H200.", "r²SCAN single point of the guest in the perfect crystal, in our DFT code (145 atoms): 90 s on one H200.", "PBEsol relaxation of the bulk, in our DFT code (1 atoms): 6 s on 16 vCPUs (AMD EPYC).", "PBEsol single point of the guest in the perfect crystal, in our DFT code (145 atoms): 71 s on one H200.", "PBEsol single point of the perfect supercell, in our DFT code (144 atoms): 40 s on one H200.", "RPBE relaxation of the bulk, in our DFT code (1 atoms): 6 s on 16 vCPUs (AMD EPYC).", "RPBE single point of the guest in the perfect crystal, in our DFT code (145 atoms): 49 s on one H200.", "RPBE single point of the perfect supercell, in our DFT code (144 atoms): 49 s on one H200.", "r²SCAN single point of the bicrystal with its guests, in our DFT code (224 atoms): 123 s on one H100.", "r²SCAN single points of the grains' perfect crystals, in our DFT code (1 atoms): 19 s on one H100.", "PBEsol single point of the bicrystal with its guests, in our DFT code (224 atoms): 53 s on one H100.", "PBEsol single points of the grains' perfect crystals, in our DFT code (1 atoms): 16 s on one H100.", "RPBE single point of the bicrystal with its guests, in our DFT code (224 atoms): 51 s on one H100.", "RPBE single points of the grains' perfect crystals, in our DFT code (1 atoms): 16 s on one H100.", "r²SCAN single point of the bicrystal, in our DFT code (222 atoms): 110 s on one H100.", "PBEsol single point of the bicrystal, in our DFT code (222 atoms): 60 s on one H100.", "RPBE single point of the bicrystal, in our DFT code (222 atoms): 52 s on one H100.", "r²SCAN transmission in our DFT code, 2 runs (312 to 313 atoms): 293 to 294 s each on one H100.", "PBEsol transmission in our DFT code, 2 runs (312 to 313 atoms): 257 to 270 s each on one H100.", "LAK transmission in our DFT code, 2 runs (312 to 313 atoms): 326 to 354 s each on one H100.", "r²SCAN relaxation of the boundary with its guests taken out again, in our DFT code (222 atoms): 25 s on one H100."]}